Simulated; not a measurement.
{"formula": "LaGd2Mg3Pd2Au", "space_group": "Amm2", "property": "Bader charges", "method": {"name": "r²SCAN, with Bader's analysis of the density", "program": "our DFT code", "known_error": "In our tests on over 100 crystals, our DFT code's and VASP's mean charges of an element differed by 0.01 e in the median, and by about 0.3 e at most, in perchlorates, where our DFT code's match a calculation with all the electrons."}, "notes": ["A Bader charge is not an oxidation state: in a salt it's usually smaller, and in an alloy it also counts how the atoms share the space.", "Our own script averages the atoms' charges, and gives any maximum of the density on a bond between two like atoms of a non-metal or metalloid to those atoms.", "Electrons between the atoms, as in an electride, count as an atom's unless the density has a maximum there.", "The values leave out spin–orbit coupling.", "The remaining notes are on the crystal's structure and ground state.", "r²SCAN can choose the wrong magnetic order in a metal."], "values": {"mean_charges_e": {"La": 1.27, "Gd": 1.38, "Mg": 1.32, "Pd": -2.41, "Au": -3.17}, "mean_basin_volumes_Å3": {"La": 24.1, "Gd": 20.5, "Mg": 8.6, "Pd": 36.1, "Au": 43.7}}, "structure": {"cell": {"a": 4.106, "b": 13.125, "c": 7.677}, "sites": [["La", "2a", 0, 0, 0], ["Gd", "4d", 0, 0.2073, 0.3715], ["Mg", "2b", 0.5, 0, 0.3414], ["Mg", "4e", 0.5, 0.1244, 0.698], ["Pd", "4e", 0.5, 0.1684, 0.0802], ["Au", "2a", 0, 0, 0.5751]], "relaxed_in": "r²SCAN", "starting_structure": "a calculated one from the Open Quantum Materials Database"}, "ground_state": {"method": "r²SCAN", "program": "our DFT code", "energy_above_hull_meV_per_atom": 5, "magnetic_order": "antiferromagnetic"}, "run_times": {"this_property": ["Our DFT code, r²SCAN single point with Bader charges (18 atoms, 240 k-points, spin-polarised): 63 s on 16 vCPUs (AMD EPYC)."]}}